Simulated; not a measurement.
{"formula": "CsPbBr2Cl", "space_group": "Cmcm", "property": "refractive index and optical absorption", "method": {"name": "r²SCAN with spin–orbit coupling, by independent particles, with the shift that would give HSE06's gap without the coupling, and without excitons, local fields or phonons", "program": "dft", "known_error": "In our tests it missed 15 measured gaps of compounds of Tl, Pb or Bi by 0.4 eV on average, mostly too low, and eight refractive indices were 4% too high."}, "notes": ["Each transition is smeared by 0.1 eV, which limits how well an onset is placed.", "If this is a halide perovskite, its gap with the coupling is far too narrow: in our tests by 0.5 eV with germanium, and in static cubic cells by 1.1 to 2.1 with tin and 1.5 with lead.", "The remaining notes are on the crystal's structure and ground state.", "Without spin–orbit coupling, the gap in r²SCAN+rVV10 of a halide of Tl or Pb is typically about 10% too narrow.", "With spin–orbit coupling a gap in r²SCAN+rVV10 is usually too narrow, so it needn't be nearer the real one than the gap without."], "values": {"refractive_index_at_long_wavelengths": 1.99, "electronic_permittivity": 3.97, "refractive_index_at_589_nm": 2.09, "refractive_index_at_589_nm_by_polarisation": {"along a": 2.14, "along b": 2.07, "along c": 2.06}, "birefringence_at_long_wavelengths": 0.067, "birefringence_at_589_nm": 0.075, "abbe_number": 13, "onset_of_direct_absorption_at_1_per_μm_eV": 3.19, "onset_above_band_gap_eV": 0.14, "onset_of_direct_absorption_at_10_per_μm_eV": 3.55, "direct_absorption_at_589_nm_per_μm": 0, "efficiency_of_an_ideal_solar_cell_0.5_μm_thick_by_direct_absorption_percent": 2.7}, "structure": {"cell": {"a": 4.452, "b": 14.81, "c": 10.977}, "sites": [["Cs", "4c", 0, 0.2627, 0.25], ["Pb", "4a", 0, 0, 0], ["Br", "8f", 0, 0.3648, 0.551], ["Cl", "4c", 0, 0.9418, 0.25]], "relaxed_in": "r²SCAN+rVV10", "starting_structure": "a calculated one, made by putting other elements into a structure from the Materials Project or the Crystallography Open Database and relaxing it with the learned potential PET-OMat"}, "ground_state": {"method": "r²SCAN+rVV10", "program": "dft", "energy_above_hull_meV_per_atom": 12, "magnetic_order": "none"}, "notes_on_the_results": {"notes": ["Every transition is moved up by 0.42 eV, which without the coupling would make the least direct gap 3.93 eV, as in HSE06. The coupling narrows r²SCAN's least direct gap by 0.79 eV, to 2.71 eV, which the shift makes 3.14 eV. It narrows r²SCAN's band gap by 0.78 eV, and the same change turns the 3.84 eV in HSE06 into 3.05 eV.", "Some polarisation reaches 1 per μm at 3.15 eV, and at 3.24 eV all of them do, a spread of 0.09 eV. By axis, it is first reached at 3.24 eV along a, 3.21 eV along b and 3.15 eV along c.", "Up to 10 eV, the mean ε₂, smoothed by 0.1 eV, has a peak of 4.6 at 5.0 eV.", "Sunlight (AM1.5G) offers 1.6 mA/cm² above the band gap of 3.05 eV, of which a film 500 nm thick on a mirror, with no reflection at its front, absorbs 1.1 by direct transitions. With only the radiative loss of a perfect absorber with that gap, a film's efficiency would be 2.7%.", "Without the coupling, by the same functional and shift, absorption would reach 1 per μm at 4.00 eV, which is 0.16 eV above its band gap of 3.84 eV; the spread between polarisations would be 0.55 eV; the index at 589 nm would be 2.02; the Abbe number would be 18.5; a film's efficiency would be 0.0%."]}, "run_times": {"this_property": ["r²SCAN single point, 2 runs (10 atoms): 8 s (45 k-points) and 13 s (120 k-points) on 4 vCPUs (AMD EPYC).", "r²SCAN single point with band energies (10 atoms, 45 k-points, bands at 63 k-points): 8 s on 16 vCPUs (AMD EPYC).", "r²SCAN single point with band energies, 2 runs (10 atoms, 45 k-points): 10 s (bands at 10 k-points) and 13 s (bands at 20 k-points) on 4 vCPUs (AMD EPYC).", "HSE06 single point with band energies (10 atoms, 20 k-points, bands at 8 k-points): 15 s on 16 vCPUs (AMD EPYC).", "r²SCAN+SOC single point with band energies (10 atoms, 45 k-points, with a search for the band edges over many further k-points): 13 s on 16 vCPUs (AMD EPYC).", "r²SCAN+SOC single point with independent-particle optics (10 atoms, 81 k-points, 2,187-point k-mesh for the optics, 212 bands): 8.8 min on 16 vCPUs (AMD EPYC).", "r²SCAN single point with independent-particle optics (10 atoms, 81 k-points, 2,187-point k-mesh for the optics, 106 bands): 51 s on 16 vCPUs (AMD EPYC).", "r²SCAN single point with independent-particle optics (10 atoms, 81 k-points, 106 bands, k·p interpolation between the k-points): 35 s on 4 vCPUs (AMD EPYC).", "Together these used 2.8 vCPU-hours."]}}